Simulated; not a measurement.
{"formula": "Sr3RhSb3", "space_group": "C2/m", "property": "plasma frequency and Fermi velocity", "method": {"name": "r²SCAN+rVV10", "program": "The DFT code and BoltzTraP2 26.3.1", "known_error": "In our tests on 28 metals, its plasma frequencies missed the measured ones by 13% in the median and were mostly too high, most of all in the magnets Fe and FeSn, at 1.7 and 2.6 times the measured."}, "notes": ["BoltzTraP2 interpolated the bands from 431 irreducible k-points. The sums over the Fermi surface are at 300 K, without spin–orbit coupling. The plasma frequency is Drude's, unscreened. All electrons are taken to have one mean free path λ, which isn't calculated. Correlations that make electrons heavier are left out."], "values": {"plasma_frequency_eV": 2.19, "rms_fermi_velocity_1e5_m_per_s": 3.54, "resistivity_times_mean_free_path_1e-16_ohm_m2": 40.0, "lowest_plasma_frequency_eV": 0.9, "highest_plasma_frequency_eV": 3.31, "resistivity_times_mean_free_path_along_best_axis_1e-16_ohm_m2": 19.3, "resistivity_times_mean_free_path_along_worst_axis_1e-16_ohm_m2": 155}, "structure": {"cell": {"a": 12.035, "b": 4.537, "c": 16.285, "beta": 107.84}, "sites": [["Sr", "4i", 0.0249, 0, 0.2378], ["Sr", "4i", 0.1809, 0, 0.0837], ["Sr", "4i", 0.387, 0, 0.3933], ["Rh", "4i", 0.3192, 0, 0.6003], ["Sb", "4i", 0.1312, 0, 0.4572], ["Sb", "4i", 0.2513, 0, 0.7429], ["Sb", "4i", 0.4461, 0, 0.0669]], "relaxed_in": "r²SCAN+rVV10", "starting_structure": "a calculated one from the Alexandria database"}, "ground_state": {"method": "r²SCAN+rVV10", "program": "dft", "energy_above_hull_meV_per_atom": 107, "magnetic_order": "none"}, "notes_on_the_results": {"notes": ["The plasma frequency is 3.31 eV along b, 1.62 along a and 0.90 normal to the ab plane, with a root mean square of 2.19. On their own k-mesh, these sums have 0.44 states per eV and atom at the Fermi level.", "The resistivity times λ is 19.3 × 10⁻¹⁶ Ω m² along b, 59.2 along a and 155 normal to the ab plane, with a harmonic mean of 40.0."]}, "run_times": {"this_property": ["r²SCAN+rVV10 single point with band energies, 5 runs (14 atoms, 120 k-points): from 17 s (bands at 58 k-points) to 95 s (bands at 320 k-points) on 16 vCPUs, summing to 4.2 min.", "BoltzTraP2, band interpolation and Boltzmann transport, 3 runs (14 atoms, 8 bands): from 2 s (58 irreducible k-points) to 3 s (431 irreducible k-points) on 4 vCPUs (Intel Xeon), summing to 7 s.", "Together these used 67 vCPU-minutes."]}}